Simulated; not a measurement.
{"formula": "Y2Th", "space_group": "R-3m", "property": "plasma frequency and Fermi velocity", "method": {"name": "r²SCAN", "program": "The DFT code and BoltzTraP2 26.3.1", "known_error": "In our tests on 28 metals, its plasma frequencies missed the measured ones by 13% in the median and were mostly too high, most of all in the magnets Fe and FeSn, at 1.7 and 2.6 times the measured."}, "notes": ["BoltzTraP2 interpolated the bands from 595 irreducible k-points. The sums over the Fermi surface are at 300 K, without spin–orbit coupling. The plasma frequency is Drude's, unscreened. All electrons are taken to have one mean free path λ, which isn't calculated. Correlations that make electrons heavier are left out."], "structure": {"cell": {"a": 3.62, "c": 25.75}, "sites": [["Y", "6c", 0, 0, 0.2243], ["Th", "3a", 0, 0, 0]], "relaxed_in": "r²SCAN", "starting_structure": "a calculated one, made by putting other elements into a structure from the Materials Project or the Crystallography Open Database and relaxing it with the learned potential PET-OMat"}, "values": {"plasma_frequency_eV": 4.05, "rms_fermi_velocity_1e5_m_per_s": 4.34, "resistivity_times_mean_free_path_1e-16_ohm_m2": 13.7, "lowest_plasma_frequency_eV": 3.48, "highest_plasma_frequency_eV": 4.3, "resistivity_times_mean_free_path_along_best_axis_1e-16_ohm_m2": 12.3, "resistivity_times_mean_free_path_along_worst_axis_1e-16_ohm_m2": 17.8}, "ground_state": {"method": "r²SCAN", "program": "dft", "energy_above_hull_meV_per_atom": 8, "magnetic_order": "none"}, "notes_on_the_results": {"notes": ["The plasma frequency is 4.30 eV in the ab plane and 3.48 along c, with a root mean square of 4.05. On their own k-mesh, these sums have 1.08 states per eV and atom at the Fermi level.", "The resistivity times λ is 12.3 × 10⁻¹⁶ Ω m² in the ab plane and 17.8 along c, with a harmonic mean of 13.7."]}, "run_times": {"this_property": ["r²SCAN single point with band energies, 5 runs (3 atoms, 578 k-points): from 7 s (bands at 88 k-points) to 21 s (bands at 320 k-points) on 4 vCPUs (Intel Xeon), summing to 78 s.", "BoltzTraP2, band interpolation and Boltzmann transport, 3 runs (3 atoms, 4 bands): from 4 s (88 irreducible k-points) to 9 s (595 irreducible k-points) on 4 vCPUs (Intel Xeon), summing to 18 s.", "Together these used 6.4 vCPU-minutes."]}}